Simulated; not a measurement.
{"formula": "MgAl2Si2", "space_group": "P-3m1", "property": "plasma frequency and Fermi velocity", "method": {"name": "r²SCAN", "program": "The DFT code and BoltzTraP2 26.3.1", "known_error": "In our tests on 28 metals, its plasma frequencies missed the measured ones by 13% in the median and were mostly too high, most of all in the magnets Fe and FeSn, at 1.7 and 2.6 times the measured."}, "notes": ["BoltzTraP2 interpolated the bands from 664 irreducible k-points. The sums over the Fermi surface are at 300 K, without spin–orbit coupling. The plasma frequency is Drude's, unscreened. All electrons are taken to have one mean free path λ, which isn't calculated. Correlations that make electrons heavier are left out."], "structure": {"cell": {"a": 4.065, "c": 6.668}, "sites": [["Mg", "1a", 0, 0, 0], ["Al", "2d", "1/3", "2/3", 0.3661], ["Si", "2d", "1/3", "2/3", 0.7543]], "relaxed_in": "r²SCAN", "starting_structure": "a calculated one from the Materials Project"}, "values": {"plasma_frequency_eV": 1.85, "rms_fermi_velocity_1e5_m_per_s": 4.33, "resistivity_times_mean_free_path_1e-16_ohm_m2": 67.2, "lowest_plasma_frequency_eV": 1.79, "highest_plasma_frequency_eV": 1.95, "resistivity_times_mean_free_path_along_best_axis_1e-16_ohm_m2": 59.2, "resistivity_times_mean_free_path_along_worst_axis_1e-16_ohm_m2": 72.1}, "ground_state": {"method": "r²SCAN", "program": "dft", "energy_above_hull_meV_per_atom": 38, "magnetic_order": "none"}, "notes_on_the_results": {"notes": ["The plasma frequency is 1.79 eV in the ab plane and 1.95 along c, with a root mean square of 1.85.", "The resistivity times λ is 72.1 × 10⁻¹⁶ Ω m² in the ab plane and 59.2 along c, with a harmonic mean of 67.2."]}, "run_times": {"this_property": ["r²SCAN single point with band energies, 4 runs (5 atoms, 576 k-points): from 5 s (bands at 101 k-points) to 11 s (bands at 320 k-points) on 4 vCPUs (AMD EPYC), summing to 27 s.", "r²SCAN single point with band energies (5 atoms, 576 k-points, bands at 664 k-points): 6 s on 16 vCPUs (AMD EPYC).", "BoltzTraP2, band interpolation and Boltzmann transport, 3 runs (5 atoms, 4 bands): from 9 s (264 irreducible k-points) to 11 s (101 irreducible k-points) on 4 vCPUs (AMD EPYC), summing to 29 s.", "Together these used 5.3 vCPU-minutes."]}}